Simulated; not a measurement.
{"material": "KNbO₃/CaHf₀.₂₅Ti₀.₇₅O₃ on SrTiO₃(001)", "family": "junctions of perovskite oxides", "design": {"substrate": "SrTiO3", "face": "001", "first": "KNbO3", "second": "CaHf0.25Ti0.75O3"}, "junction": "KNbO₃/CaHf₀.₂₅Ti₀.₇₅O₃ on SrTiO₃(001)", "structure": "perovskite", "substrate": "SrTiO₃", "face": "(001)", "method": {"program": "dft", "version": "0.2.0 for most permittivities and relaxations of superlattices", "settings": "PAW at 520 eV. Each layer is relaxed in r²SCAN as a strained bulk crystal. Its band edges are those of a dielectric-dependent hybrid, which is PBE0 with its share of exact exchange set once to the inverse of the layer's electronic permittivity in r²SCAN. r²SCAN adds the shifts from a finer k-mesh and from spin–orbit coupling. The potentials at the atoms of an r²SCAN superlattice line up the two layers, whose middles are held while the interfaces relax, and the barriers are the mean of its two interfaces'."}, "check_against_measurements": {"summary": "The barrier for holes was compared with five measured junctions (Schafranek et al., 2011; Treske et al., 2015; Baniecki et al., 2017; Kim et al., 2019; Hoffmann et al., 2026), which are too few for a verdict. Two of the five are photoemission values that their authors think 0.3 and 0.4 eV too small, and two more junctions were left out since laboratories disagree. Its mean error was 0.58 eV in a value, more than the measured values' mean size of 0.34 eV, and 0.43 eV in a change between two junctions, which beats predicting no change (0.73 eV) only through one of the five. Two barriers calculated as 1.1 eV were measured as 0.16 and 0.30 eV, and one calculated as −0.54 eV as 0.15 eV. HSE06, which hadn't been chosen beforehand, did better on the same five, with 0.37 eV in a value and 0.16 eV in a change. The barrier for electrons did worse than predicting no change, with a mean error of 1.2 eV on six junctions, whose values were derived from valence offsets and gaps, or from tunnelling fits that their authors call underestimates (Kim et al., 2017 and 2019; Cho et al., 2021). Alloys and the gaps are unchecked.", "properties": {"barrier for holes": {"bar": "missed, with too few cases, an error in a change of 0.43 eV, against a bar of 0.35 and 0.73 for predicting no change, and an error in a value of 0.58 eV, against a bar of 0.17", "least_change_taken_as_resolved": "0.75 eV"}}, "failed": {"barrier for electrons": "an error in a change of 0.83 eV, against a bar of 0.13 and 0.27 for predicting no change"}}, "warnings": "An alloy is one small ordered cell, the interfaces are undoped, and the atoms don't vibrate. Whether a layer could be grown, or would relax its strain, separate or take another structure, is untested. Each bulk layer keeps a centre of inversion, so a ferroelectric is calculated unpolarised. The superlattice's free planes can polarise. In five junctions with a titanate, barring their moves in the plane changed the r²SCAN line-up by up to 0.05 eV. Relaxed in the DFT code's r²SCAN, eleven alloys' lattice constants lay from 0.1% below to 0.8% above the interpolated ones, so an alloy's strains can be out by that much. Two B cations in equal amounts are in rock-salt order, whose gap may be far from a random alloy's. The layers share an AO plane at one interface and a BO₂ plane at the other, and the barriers are the mean of the two. Those planes leave no charge even where the cations' valences differ, so any electron gas is left out.", "definitions": "The barrier for electrons is the second layer's conduction edge less the first's, and that for holes is the first's valence edge less the second's. Of the four methods, the last is the result, and the only one that the check against measurements speaks of. The substrate only sets the lattice in the plane. Strain is positive under tension, against a lattice that in an alloy is interpolated linearly between calculated ones.", "barriers_from_the_first_layer_into_the_second_eV": {"r²SCAN": {"electrons": 0.763, "holes": -0.033}, "HSE06": {"electrons": 1.025, "holes": -0.055}, "dielectric-dependent hybrid": {"electrons": 1.006, "holes": 0.02}, "that hybrid with spin–orbit coupling": {"electrons": 1.044, "holes": 0.016}}, "calculated_alignment": "between straddling and staggered, as one barrier is under 0.1 eV", "layers": [{"material": "KNbO₃", "is_an_ordered_model_of_an_alloy": false, "strains_along_the_cell_vectors_in_the_plane_percent": [-2.26, -2.26], "principal_strains_in_the_plane_percent": [-2.26, -2.26], "strain_along_the_growth_percent": 0.91, "mean_bonds_A": {"Nb–O": 1.974}, "mean_B_O_B_angles_degrees": {"in the plane": 179.7, "across the plane": 179.9}, "electronic_permittivity_r2scan": 5.63, "share_of_exact_exchange": 0.178, "orbitals_of_the_edges_r2scan": {"valence": {"O 2p": 0.999}, "conduction": {"Nb 4d": 1.0}}, "gap_eV": {"r²SCAN": 2.002, "HSE06": 2.894, "dielectric-dependent hybrid": 3.028, "that hybrid with spin–orbit coupling": 2.983}, "structure_before_relaxing_A": {"symbols": ["O", "O", "O", "O", "O", "O", "O", "O", "O", "O", "O", "O", "Nb", "Nb", "Nb", "Nb", "K", "K", "K", "K"], "cell": [[5.524, 0.0, 0.0], [0.0, 5.524, 0.0], [0.0, 0.0, 8.102603]], "positions": [[1.2429, 1.5191, -0.202594], [4.0049, 1.2429, 0.202594], [1.5191, 4.2811, -0.202594], [4.2811, 4.0049, 0.202594], [0.276161, 0.0, 2.025651], [2.485839, 2.762, 2.025651], [1.2429, 1.5191, 4.253895], [4.0049, 1.2429, 3.848708], [1.5191, 4.2811, 4.253895], [4.2811, 4.0049, 3.848708], [-0.276161, 0.0, 6.076952], [3.038161, 2.762, 6.076952], [0.0, 0.0, 0.0], [2.762, 2.762, 0.0], [0.0, 0.0, 4.051302], [2.762, 2.762, 4.051302], [2.762, 0.0, 2.025651], [0.0, 2.762, 2.025651], [2.762, 0.0, 6.076952], [0.0, 2.762, 6.076952]]}, "structure_after_relaxing_A": {"symbols": ["O", "O", "O", "O", "O", "O", "O", "O", "O", "O", "O", "O", "Nb", "Nb", "Nb", "Nb", "K", "K", "K", "K"], "cell": [[5.524, 0.0, 0.0], [0.0, 5.524, 0.0], [0.0, 0.0, 8.064634]], "positions": [[1.378053, 1.383935, 8.0637], [4.140053, 1.378065, 0.000934], [1.383947, 4.145935, 8.0637], [4.145947, 4.140065, 0.000934], [0.001094, 0.00026, 2.016159], [2.760906, 2.76226, 2.016159], [1.378053, 1.383935, 4.033251], [4.140053, 1.378065, 4.031383], [1.383947, 4.145935, 4.033251], [4.145947, 4.140065, 4.031383], [5.522906, -0.00026, 6.048476], [2.763094, 2.76174, 6.048476], [0.0, -0.0, 0.0], [2.762, 2.762, 0.0], [0.0, -0.0, 4.032317], [2.762, 2.762, 4.032317], [2.762119, 2.6e-05, 2.016159], [-0.000119, 2.762026, 2.016159], [2.761881, -2.6e-05, 6.048476], [0.000119, 2.761974, 6.048476]]}}, {"material": "CaHf₀.₂₅Ti₀.₇₅O₃", "is_an_ordered_model_of_an_alloy": true, "strains_along_the_cell_vectors_in_the_plane_percent": [1.15, 1.15], "principal_strains_in_the_plane_percent": [1.15, 1.15], "strain_along_the_growth_percent": -0.63, "mean_bonds_A": {"Hf–O": 2.064, "Ti–O": 1.976}, "mean_B_O_B_angles_degrees": {"in the plane": 153.3, "across the plane": 151.6}, "electronic_permittivity_r2scan": 5.2, "share_of_exact_exchange": 0.192, "orbitals_of_the_edges_r2scan": {"valence": {"O 2p": 0.99}, "conduction": {"O 2p": 0.016, "Hf 5d": 0.007, "Ti 3d": 0.976}}, "gap_eV": {"r²SCAN": 2.732, "HSE06": 3.864, "dielectric-dependent hybrid": 4.055, "that hybrid with spin–orbit coupling": 4.043}, "structure_before_relaxing_A": {"symbols": ["O", "O", "O", "O", "O", "O", "O", "O", "O", "O", "O", "O", "Hf", "Ti", "Ti", "Ti", "Ca", "Ca", "Ca", "Ca"], "cell": [[5.524, 0.0, 0.0], [0.0, 5.524, 0.0], [0.0, 0.0, 7.670031]], "positions": [[1.2429, 1.5191, -0.191751], [4.0049, 1.2429, 0.191751], [1.5191, 4.2811, -0.191751], [4.2811, 4.0049, 0.191751], [0.276199, 0.0, 1.917508], [2.485801, 2.762, 1.917508], [1.2429, 1.5191, 4.026767], [4.0049, 1.2429, 3.643264], [1.5191, 4.2811, 4.026767], [4.2811, 4.0049, 3.643264], [-0.276199, 0.0, 5.752524], [3.038199, 2.762, 5.752524], [0.0, 0.0, 0.0], [2.762, 2.762, 0.0], [0.0, 0.0, 3.835016], [2.762, 2.762, 3.835016], [2.762, 0.0, 1.917508], [0.0, 2.762, 1.917508], [2.762, 0.0, 5.752524], [0.0, 2.762, 5.752524]]}, "structure_after_relaxing_A": {"symbols": ["O", "O", "O", "O", "O", "O", "O", "O", "O", "O", "O", "O", "Hf", "Ti", "Ti", "Ti", "Ca", "Ca", "Ca", "Ca"], "cell": [[5.524, 0.0, 0.0], [0.0, 5.524, 0.0], [-0.012694, 0.034202, 7.673979]], "positions": [[1.153554, 1.708624, 7.317463], [3.838742, 1.158051, 0.34212], [1.672564, 4.400151, 7.331859], [4.357752, 3.849578, 0.356515], [0.478071, 0.147557, 1.985494], [2.303121, 2.889136, 1.933711], [1.190147, 1.58791, 4.170947], [3.952913, 1.213517, 3.51511], [1.558393, 4.344684, 4.158869], [4.32116, 3.970291, 3.503032], [5.033235, -0.113356, 5.688485], [3.208185, 2.669066, 5.740268], [0.0, -0.0, 0.0], [2.762, 2.762, -0.0], [-0.006347, 0.017101, 3.836989], [2.755653, 2.779101, 3.836989], [2.800875, -0.231242, 1.968698], [-0.046862, 2.561796, 1.983697], [2.710431, 0.265443, 5.70528], [0.034168, 2.996406, 5.690282]]}}], "superlattice": {"thicknesses_A": {"CaHf₀.₂₅Ti₀.₇₅O₃": 21.1, "KNbO₃": 26.2}, "atoms_held": [1, 3, 6, 8, 11, 14, 17, 20, 23, 26, 29, 31, 34, 36, 39, 42, 45, 48, 51, 53, 56, 59, 63, 66, 70, 73, 76, 79, 82, 85, 89, 92, 95, 98, 102, 105, 108, 111, 115, 118], "structure_before_relaxing_A": {"symbols": ["O", "O", "O", "O", "O", "O", "O", "O", "O", "O", "O", "O", "O", "O", "O", "O", "O", "O", "O", "O", "O", "O", "O", "O", "O", "O", "O", "O", "O", "O", "O", "O", "O", "Hf", "Hf", "Hf", "Ti", "Ti", "Ti", "Ti", "Ti", "Ti", "Ti", "Ti", "Ca", "Ca", "Ca", "Ca", "Ca", "Ca", "Ca", "Ca", "Ca", "Ca", "Ca", "O", "O", "O", "O", "O", "O", "O", "O", "O", "O", "O", "O", "O", "O", "O", "O", "O", "O", "O", "O", "O", "O", "O", "O", "O", "O", "O", "O", "O", "O", "O", "O", "O", "O", "O", "O", "O", "O", "O", "Nb", "Nb", "Nb", "Nb", "Nb", "Nb", "Nb", "Nb", "Nb", "Nb", "Nb", "Nb", "Nb", "K", "K", "K", "K", "K", "K", "K", "K", "K", "K", "K", "K", "K"], "cell": [[5.524, 0.0, 0.0], [0.0, 5.524, 0.0], [-0.034908, 0.094056, 47.313503]], "positions": [[1.131339, 1.768478, 46.956987], [1.153554, 1.708624, 7.317463], [1.14086, 1.742826, 14.991442], [3.826048, 1.192253, 8.016099], [3.813354, 1.226455, 15.690078], [1.650349, 4.460005, 46.971383], [1.672564, 4.400151, 7.331859], [1.65987, 4.434353, 15.005838], [4.345058, 3.88378, 8.030494], [4.332364, 3.917982, 15.704473], [0.478071, 0.147557, 1.985494], [0.465377, 0.181759, 9.659473], [0.452683, 0.215961, 17.333452], [2.303121, 2.889136, 1.933711], [2.290427, 2.923338, 9.60769], [2.277733, 2.95754, 17.281669], [1.190147, 1.58791, 4.170947], [1.177453, 1.622112, 11.844926], [1.164759, 1.656314, 19.518905], [3.952913, 1.213517, 3.51511], [3.940219, 1.247719, 11.189089], [3.927525, 1.281921, 18.863068], [1.558393, 4.344684, 4.158869], [1.545699, 4.378886, 11.832848], [1.533005, 4.413088, 19.506827], [4.32116, 3.970291, 3.503032], [4.308466, 4.004493, 11.177011], [4.295772, 4.038695, 18.85099], [5.033235, 5.410644, 5.688485], [5.020541, 5.444846, 13.362464], [3.208185, 2.669066, 5.740268], [3.195491, 2.703268, 13.414247], [3.182797, 2.73747, 21.088226], [-0.0, 0.0, 0.0], [5.511306, 0.034202, 7.673979], [5.498612, 0.068404, 15.347958], [2.749306, 2.796202, 7.673979], [2.736612, 2.830404, 15.347958], [5.517653, 0.017101, 3.836989], [5.504959, 0.051303, 11.510968], [5.492265, 0.085505, 19.184947], [2.755653, 2.779101, 3.836989], [2.742959, 2.813303, 11.510968], [2.730265, 2.847505, 19.184947], [2.800875, 5.292758, 1.968698], [2.788181, 5.32696, 9.642677], [2.775487, 5.361162, 17.316656], [5.477138, 2.561796, 1.983697], [5.464444, 2.595998, 9.657676], [5.45175, 2.6302, 17.331655], [2.710431, 0.265443, 5.70528], [2.697737, 0.299645, 13.379259], [0.034168, 2.996406, 5.690282], [0.021474, 3.030608, 13.364261], [0.00878, 3.06481, 21.03824], [1.343144, 1.477991, 23.118667], [1.343144, 1.477991, 31.183301], [1.343144, 1.47799, 39.247935], [4.105144, 1.47212, 23.120535], [4.105144, 1.472121, 31.185169], [4.105144, 1.472121, 39.249803], [4.140053, 1.378065, 0.000934], [1.349038, 4.23999, 23.118667], [1.349038, 4.23999, 31.183301], [1.349038, 4.23999, 39.247935], [4.111038, 4.23412, 23.120535], [4.111038, 4.23412, 31.185169], [4.111038, 4.23412, 39.249803], [4.145947, 4.140065, 0.000934], [5.490186, 0.094316, 25.13576], [5.490186, 0.094316, 33.200394], [5.490186, 0.094316, 41.265028], [2.725997, 2.856315, 25.13576], [2.725997, 2.856315, 33.200394], [2.725997, 2.856315, 41.265028], [1.343144, 1.47799, 27.152852], [1.343144, 1.477991, 35.217486], [1.343144, 1.477991, 43.28212], [4.105144, 1.472121, 27.150984], [4.105144, 1.47212, 35.215618], [4.105144, 1.472121, 43.280252], [1.349038, 4.23999, 27.152852], [1.349038, 4.23999, 35.217486], [1.349038, 4.23999, 43.28212], [4.111038, 4.23412, 27.150984], [4.111038, 4.23412, 35.215618], [4.111038, 4.23412, 43.280252], [5.487998, 0.093795, 21.103443], [5.487998, 0.093795, 29.168077], [5.487998, 0.093795, 37.232711], [5.487998, 0.093795, 45.297345], [2.728186, 2.855796, 29.168077], [2.728186, 2.855796, 37.232711], [2.728186, 2.855796, 45.297345], [5.489092, 0.094056, 23.119601], [5.489092, 0.094056, 31.184235], [5.489092, 0.094056, 39.248869], [2.727092, 2.856055, 23.119601], [2.727092, 2.856055, 31.184235], [2.727092, 2.856055, 39.248869], [2.762, 2.762, -0.0], [5.489092, 0.094056, 27.151918], [5.489092, 0.094056, 35.216552], [5.489092, 0.094056, 43.281186], [2.727092, 2.856056, 27.151918], [2.727092, 2.856056, 35.216552], [2.727092, 2.856055, 43.281186], [2.72721, 0.094082, 25.13576], [2.72721, 0.094082, 33.200394], [2.72721, 0.094082, 41.265028], [5.488973, 2.856082, 25.13576], [5.488973, 2.856082, 33.200394], [5.488972, 2.856082, 41.265028], [2.726972, 0.09403, 21.103443], [2.726972, 0.09403, 29.168077], [2.726972, 0.09403, 37.232711], [2.726972, 0.09403, 45.297345], [5.48921, 2.85603, 29.168077], [5.48921, 2.85603, 37.232711], [5.48921, 2.85603, 45.297345]]}, "structure_after_relaxing_A": {"symbols": ["O", "O", "O", "O", "O", "O", "O", "O", "O", "O", "O", "O", "O", "O", "O", "O", "O", "O", "O", "O", "O", "O", "O", "O", "O", "O", "O", "O", "O", "O", "O", "O", "O", "Hf", "Hf", "Hf", "Ti", "Ti", "Ti", "Ti", "Ti", "Ti", "Ti", "Ti", "Ca", "Ca", "Ca", "Ca", "Ca", "Ca", "Ca", "Ca", "Ca", "Ca", "Ca", "O", "O", "O", "O", "O", "O", "O", "O", "O", "O", "O", "O", "O", "O", "O", "O", "O", "O", "O", "O", "O", "O", "O", "O", "O", "O", "O", "O", "O", "O", "O", "O", "O", "O", "O", "O", "O", "O", "O", "Nb", "Nb", "Nb", "Nb", "Nb", "Nb", "Nb", "Nb", "Nb", "Nb", "Nb", "Nb", "Nb", "K", "K", "K", "K", "K", "K", "K", "K", "K", "K", "K", "K", "K"], "cell": [[5.524, 0.0, 0.0], [0.0, 5.524, 0.0], [-0.034908, 0.094056, 47.313503]], "positions": [[1.077069, 1.806755, 47.242825], [1.153554, 1.708624, 7.317463], [1.138511, 1.738762, 14.974675], [3.826048, 1.192253, 8.016099], [3.78909, 1.213988, 15.677017], [1.684964, 4.516325, 47.254323], [1.672564, 4.400151, 7.331859], [1.652912, 4.432481, 15.017435], [4.345058, 3.88378, 8.030494], [4.325671, 3.915559, 15.720016], [0.427967, 0.135616, 2.007646], [0.465377, 0.181759, 9.659473], [0.412264, 0.254762, 17.336373], [2.362671, 2.868858, 2.002234], [2.290427, 2.923338, 9.60769], [2.278642, 2.934754, 17.267964], [1.199858, 1.617643, 4.189629], [1.177453, 1.622112, 11.844926], [1.083085, 1.713265, 19.460316], [3.955992, 1.17222, 3.550727], [3.940219, 1.247719, 11.189089], [3.889598, 1.356435, 18.886545], [1.612934, 4.355421, 4.180132], [1.545699, 4.378886, 11.832848], [1.382439, 4.341545, 19.349597], [4.374732, 3.948259, 3.536857], [4.308466, 4.004493, 11.177011], [4.219975, 4.114386, 18.942191], [5.035788, 5.403272, 5.705033], [5.020541, 5.444846, 13.362464], [3.221054, 2.657686, 5.768455], [3.195491, 2.703268, 13.414247], [2.999703, 2.857545, 21.153465], [-0.000797, -0.035104, -0.000229], [5.511306, 0.034202, 7.673979], [5.489602, 0.074996, 15.350493], [2.749306, 2.796202, 7.673979], [2.737316, 2.823401, 15.320085], [5.388924, -0.013375, 3.826741], [5.504959, 0.051303, 11.510968], [5.518305, -0.006687, 19.186562], [2.648671, 2.799894, 3.899766], [2.742959, 2.813303, 11.510968], [2.643316, 2.720408, 19.121349], [2.732996, 5.307486, 2.017752], [2.788181, 5.32696, 9.642677], [2.761264, 5.336477, 17.324692], [5.471523, 2.532558, 2.006676], [5.464444, 2.595998, 9.657676], [5.424076, 2.644238, 17.392753], [2.692828, 0.281556, 5.732288], [2.697737, 0.299645, 13.379259], [0.003336, 2.996072, 5.710602], [0.021474, 3.030608, 13.364261], [-0.080924, 3.017849, 21.031934], [1.151449, 1.652846, 22.915524], [1.343144, 1.477991, 31.183301], [1.34427, 1.495452, 39.233862], [3.927398, 1.28501, 23.209153], [4.105144, 1.472121, 31.185169], [4.116727, 1.500807, 39.246657], [3.868674, 1.182638, 0.341855], [1.467289, 4.332519, 23.049152], [1.349038, 4.23999, 31.183301], [1.359922, 4.252597, 39.231643], [4.302111, 4.030159, 23.171158], [4.111038, 4.23412, 31.185169], [4.096393, 4.252687, 39.246208], [4.355156, 3.870449, 0.343145], [5.55315, 0.107079, 25.128822], [5.490186, 0.094316, 33.200394], [5.508817, 0.095427, 41.228314], [2.689606, 2.840966, 25.146155], [2.725997, 2.856315, 33.200394], [2.706414, 2.86241, 41.260106], [1.348581, 1.486256, 27.18047], [1.343144, 1.477991, 35.217486], [1.367756, 1.45585, 43.281692], [4.140745, 1.504384, 27.147805], [4.105144, 1.47212, 35.215618], [4.100748, 1.468858, 43.214956], [1.360457, 4.253636, 27.175937], [1.349038, 4.23999, 35.217486], [1.331437, 4.21248, 43.286913], [4.098749, 4.267415, 27.132433], [4.111038, 4.23412, 35.215618], [4.113716, 4.227192, 43.217095], [5.317165, -0.009629, 21.174421], [5.48426, 0.091863, 29.169349], [5.487998, 0.093795, 37.232711], [5.406338, 0.090849, 45.227916], [2.74035, 2.858124, 29.177712], [2.728186, 2.855796, 37.232711], [2.827832, 2.847291, 45.31178], [5.46705, 0.162797, 23.124018], [5.489092, 0.094056, 31.184235], [5.487095, 0.074479, 39.262938], [2.755252, 2.910577, 23.074539], [2.727092, 2.856055, 31.184235], [2.722803, 2.837732, 39.202001], [2.710246, 2.744169, -0.045791], [5.495071, 0.045251, 27.167411], [5.489092, 0.094056, 35.216552], [5.485101, 0.157539, 43.293996], [2.728372, 2.803699, 27.131746], [2.727092, 2.856056, 35.216552], [2.732247, 2.917984, 43.203764], [2.729049, 0.068924, 25.17214], [2.72721, 0.094082, 33.200394], [2.727323, 0.109546, 41.239097], [5.503914, 2.851106, 25.163985], [5.488973, 2.856082, 33.200394], [5.48926, 2.867986, 41.239152], [2.708745, 0.136915, 21.077573], [2.730367, 0.083987, 29.172872], [2.726972, 0.09403, 37.232711], [2.723462, 0.133911, 45.22288], [5.491966, 2.845963, 29.172609], [5.48921, 2.85603, 37.232711], [5.487657, 2.89657, 45.220116]]}}, "run_times": ["r²SCAN relaxation of a strained layer in the DFT code, 4 runs (20 atoms): 18 to 47 s each on 16 vCPUs (AMD EPYC).", "r²SCAN bands and permittivity of a strained layer in the DFT code, 2 runs (20 atoms): 81 to 104 s each on 16 vCPUs (AMD EPYC, Intel Xeon).", "r²SCAN, HSE06, dielectric-dependent hybrid and spin–orbit levels of a strained layer in the DFT code, 2 runs (20 atoms): 104 to 152 s each on 16 vCPUs (AMD EPYC).", "r²SCAN relaxation of the superlattice (120 atoms): 312 s on 16 vCPUs (AMD EPYC)."]}